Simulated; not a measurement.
{"formula": "Rb2AgCl2F2", "space_group": "I4/mmm", "property": "plasma frequency and Fermi velocity", "method": {"name": "r²SCAN", "program": "The DFT code and BoltzTraP2 26.3.1", "known_error": "In our tests on 28 metals, its plasma frequencies missed the measured ones by 13% in the median and were mostly too high, most of all in the magnets Fe and FeSn, at 1.7 and 2.6 times the measured."}, "notes": ["BoltzTraP2 interpolated the bands from 302 irreducible k-points. The sums over the Fermi surface are at 300 K, without spin–orbit coupling. The plasma frequency is Drude's, unscreened. All electrons are taken to have one mean free path λ, which isn't calculated. Correlations that make electrons heavier are left out.", "These are the figures of the magnetic order that is given, and can change much with that order.", "The remaining notes are on the crystal's structure and ground state.", "Without a U, r²SCAN can turn an insulating oxide or halide with moments into a metal.", "r²SCAN can give a metal moments that are too large, or that the real one lacks, and can choose the wrong order."], "caution": "The crystal's structure or ground state is in some doubt; see the notes after the results.", "values": {"plasma_frequency_eV": 1.61, "rms_fermi_velocity_1e5_m_per_s": 4.53, "resistivity_times_mean_free_path_1e-16_ohm_m2": 88.6, "lowest_plasma_frequency_eV": 0.28, "highest_plasma_frequency_eV": 1.96, "resistivity_times_mean_free_path_along_best_axis_1e-16_ohm_m2": 59.8, "resistivity_times_mean_free_path_along_worst_axis_1e-16_ohm_m2": null, "spin_polarisation_of_current_percent": -100}, "structure": {"cell": {"a": 4.596, "c": 15.484}, "sites": [["Rb", "4e", 0, 0, 0.3783], ["Ag", "2a", 0, 0, 0], ["Cl", "4e", 0, 0, 0.16], ["F", "4c", 0, 0.5, 0]], "relaxed_in": "r²SCAN", "starting_structure": "a calculated one from the Alexandria database"}, "ground_state": {"method": "r²SCAN", "program": "dft", "energy_above_hull_meV_per_atom": 0, "magnetic_order": "ferromagnetic", "kind_of_order_is_decided_in_this_method": false}, "notes_on_the_results": {"notes": ["The plasma frequency is 1.96 eV in the ab plane and 0.28 along c, with a root mean square of 1.61.", "The resistivity times λ is 59.8 × 10⁻¹⁶ Ω m² in the ab plane and 2400 along c, with a harmonic mean of 88.6. A product of over 999 isn't given as a value, since it is only rough, and the k-mesh's noise can make it far too low.", "The mean plasma frequency is 0.04 eV for the majority spin and 1.60 eV for the minority spin, which add in squares. In these sums the two spins have 0.00 and 0.11 states per eV and atom. With one relaxation time, the current's spin polarisation is 100%, in favour of the minority spin.", "The remaining notes are on the crystal's structure and ground state.", "The magnetic order is undecided, since the lowest states are too close to rank with confidence.", "The Ag ions lie on a symmetry axis and, by a rough count from the net moment, may have their d level partly filled, and no run started from a Jahn–Teller distortion that alternates from ion to ion. So r²SCAN could have missed a gap that needs such a distortion, or an order of the orbitals or charges."]}, "run_times": {"this_property": ["r²SCAN single point with band energies, 5 runs (7 atoms, 512 k-points, spin-polarised): from 15 s (bands at 60 k-points) to 31 s (bands at 302 k-points) on 16 vCPUs, summing to 2.0 min.", "BoltzTraP2, band interpolation and Boltzmann transport, 3 runs (7 atoms, 4 bands): from 2 s (60 irreducible k-points) to 3 s (302 irreducible k-points) on 4 vCPUs (AMD EPYC), summing to 7 s.", "Together these used 33 vCPU-minutes."]}}